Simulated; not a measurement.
{"formula": "Pd2Au6Sn", "space_group": "P4_2/mnm", "property": "orbital make-up of the electronic states", "method": {"name": "r²SCAN, with Löwdin's projections of the states", "program": "our DFT code", "known_error": "In our tests on 61 crystals, our DFT code and VASP agreed within 0.05 eV on a centre and 1 point on a share nine times in ten, but another choice of orbitals often changes a share by 10 to 60% of itself, and typically moves a centre by 0.1 eV, or by 0.3 for an early metal's d and 0.7 for a metal's p."}, "notes": ["Our DFT code projects the states on free atoms' orbitals, made orthogonal by Löwdin's method, and our own script averages over energy, so counts and shares are approximate.", "A shell's centre is the mean energy of the middle 80% of its filled states, over all its element's atoms, and its marks are the means around their 10% and 90% points. Its count includes its share of the bonds, so a formally empty shell has one too.", "Energies are from the Fermi level, and states are counted down to −12 eV, or −17 for Sn 5s and Sn 5p. A shell may have gaps between its marks, so its centre is a mean and needn't be a level. Weight in a distant band can pull a mark far out, and the centre too.", "Densities of states are of both spins, and are converged to about 5%, except beside narrow peaks and in dips. Those at the Fermi level are averaged over about 0.1 eV, so beside a steep edge they take in its tail.", "The rest of the states lies in shells that aren't named, such as most elements' outer s, or in no orbital, as between the atoms. Most metals' empty p shells aren't projected on, so their neighbours' counts and shares take in part of that weight.", "These states are calculated without spin–orbit coupling, which would split Au 5d and Sn 5p."], "values": {"filled_shells": {"Pd 4d": {"electrons_per_atom": 9.4, "centre_eV": -2.77, "lower_mark_eV": -5.2, "upper_mark_eV": -1.5}, "Au 5d": {"electrons_per_atom": 9.7, "centre_eV": -4.42, "lower_mark_eV": -6.3, "upper_mark_eV": -2.3}, "Sn 5s": {"electrons_per_atom": 1.5, "centre_eV": -7.98, "lower_mark_eV": -10.0, "upper_mark_eV": -1.4}, "Sn 5p": {"electrons_per_atom": 2.7, "centre_eV": -4.51, "lower_mark_eV": -7.1, "upper_mark_eV": -0.7}}, "states_at_the_fermi_level_per_eV_per_atom": 0.35, "mean_states_per_eV_per_atom_in_ranges_from_the_fermi_level": {"−1.5 to 0 eV": 0.37, "−0.3 to 0 eV": 0.31, "0 to 0.3 eV": 0.33, "0 to 1.5 eV": 0.3}, "shares_at_the_fermi_level_percent": {"Au 5d": 21, "Sn 5p": 19, "Pd 4d": 19, "Sn 5s": 3, "the rest": 38}, "states_at_the_fermi_level_per_eV_per_atom_of_its_element": {"Pd 4d": 0.3, "Au 5d": 0.11, "Sn 5s": 0.1, "Sn 5p": 0.62}}, "structure": {"cell": {"a": 8.672, "c": 4.153}, "sites": [["Pd", "4f", 0.3605, 0.3605, 0], ["Au", "4g", 0.3093, 0.6907, 0], ["Au", "8i", 0.0168, 0.3336, 0], ["Sn", "2a", 0, 0, 0]], "relaxed_in": "r²SCAN", "starting_structure": "a calculated one from the Alexandria database"}, "ground_state": {"method": "r²SCAN", "program": "our DFT code", "energy_above_hull_meV_per_atom": 32, "magnetic_order": "none"}, "notes_on_the_results": {"notes": ["Within 1.5 eV of the Fermi level the density of states, per eV and atom and averaged over about 0.1 eV, is highest (0.65) at the lower end of that range. Within 1.5 eV of the Fermi level it is lowest (0.22) at +0.95 eV."]}, "run_times": {"this_property": ["Our DFT code, r²SCAN single point with density of states (18 atoms, 144 k-points, 1,024-point k-mesh for the density of states): 65 s on 16 vCPUs (Intel Xeon)."]}}